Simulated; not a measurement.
{"formula": "Co4GaAl3", "space_group": "Pmmm", "property": "optical response and colour of a metal", "method": {"name": "r²SCAN", "program": "dft", "known_error": "In our tests on 21 metals, its reflectance near 633 nm missed the measured one by 4 percentage points in the median, but by 19 to 28 in copper, TiN and AuAl₂, and in an earlier test by 38 in VN."}, "notes": ["The spectrum is that of independent particles, without local fields or spin–orbit coupling. The free electrons' damping isn't calculated, but taken as 0.1 eV. The transitions between bands are smeared by 0.1 eV, and their lifetimes, which would smooth peaks and dips, are left out.", "A reflectance is a flat surface's at normal incidence, and the colour is that of its mirror reflection in daylight. They and ε are means over polarisations. The film is free-standing and has that mean ε, and the sunlight is AM1.5G. The sphere is far smaller than the wavelength, and a value for a range is a mean over photon energy.", "These are the figures of the magnetic order that is given, and can change much with that order. The plasma energy and colour can be far off if the moments are false.", "The lowest plasmon is taken as the first energy at which ε₁ rises through zero with an ε₂ under 2, or under 5 if that zero is sharp. The strongest peak of energy loss can lie far higher. Over 8 eV ε₁ often grazes zero, so the plasmon can be many eV wide, and another zero could have counted. Its energy hasn't been tested against measurement.", "The remaining notes are on the crystal's structure and ground state.", "r²SCAN can give a metal moments that are too large, or that the real one lacks, and can choose the wrong order."], "values": {"unscreened_plasma_energy_of_free_electrons_eV": 4.11, "least_unscreened_plasma_energy_over_polarisations_eV": 3.65, "polarisation_of_plasmon_and_onset": "along a", "lowest_plasmon_eV": 19.17, "interband_onset_eV": null, "reflectance_percent": {"450 nm": 40, "550 nm": 51, "633 nm": 54, "650 nm": 53}, "permittivity_at_633_nm": {"ε1": 2.0, "ε2": 22}, "interband_ε2": {"0.5 eV": 23, "0.75 eV": 21, "1 eV": 21, "1.25 eV": 21, "1.5 eV": 19, "2 eV": 21, "3 eV": 10, "5 eV": 8.5}, "colour_CIELAB": {"L*": 77, "a*": -1, "b*": 11, "C*": 11}, "sunlight_absorbed_by_an_opaque_piece_percent": 49, "daylight_through_a_10_nm_film_percent": 28, "width_of_hyperbolic_range_eV": 0.0, "absorption_of_a_small_sphere_in_water_um2_per_um3": {"400 to 700 nm": 18, "700 to 1350 nm": 6.0}, "mean_interband_ε2_from_800_to_2500_nm": 21}, "structure": {"cell": {"a": 2.899, "b": 3.974, "c": 7.951}, "sites": [["Co", "1a", 0, 0, 0], ["Co", "1c", 0, 0, 0.5], ["Co", "2r", 0, 0.5, 0.25], ["Ga", "1f", 0.5, 0.5, 0], ["Al", "1h", 0.5, 0.5, 0.5], ["Al", "2s", 0.5, 0, 0.2519]], "relaxed_in": "r²SCAN", "starting_structure": "a calculated one from the Alexandria database"}, "ground_state": {"method": "r²SCAN", "program": "dft", "energy_above_hull_meV_per_atom": 0, "magnetic_order": "ferrimagnetic", "kind_of_order_is_decided_in_this_method": false}, "notes_on_the_results": {"notes": ["The DFT code found the electrons' ground state again for the spectrum, with its own PAW datasets, at the structure that an earlier build had relaxed. The spectrum's ε₁ includes, at each photon energy, the part from the empty bands above those that are summed, and from the atoms' cores where their datasets allow that.", "The free electrons' plasma energy is 4.11 eV (4.6 along a, 4.0 along b and 3.7 along c). The plasmon is given for light polarised along a, where the crystal conducts best. That polarisation's ε₁ first rises through zero at 0.99 eV, but with an ε₂ of 23 that is too damped to count as a plasmon. The lowest zero that is sharp, or has little loss, is the plasmon at 19.17 eV.", "Up to 8 eV, the mean ε₂ of the transitions between bands has local peaks of 16 at 5.4 eV and 11 at 6.8 eV. For light polarised along a, the ε₂ of the transitions between bands is already over 1 at 0.3 eV, the lowest energy that is looked at, so no onset is given. A clear window, in which it stays under 1 just above the plasmon, is looked for only where the plasmon lies under 5 eV.", "Between 0.5 and 5 eV, a small sphere of it in water absorbs with its most prominent peak at 3.64 eV, where its cross-section for each volume is 35 μm² per μm³ and ε is 0.22 + 7.3i for the polarisation that absorbs most. The sphere's plasmon needs ε₁ near −3.5 and a small ε₂.", "From 2.55 eV to 2.95 eV, ε₁ is negative for one polarisation and positive for another, and that is the widest of several such stretches. But to count as hyperbolic it has to be larger in size than ε₂ in both, and no such range is 0.05 eV wide. Within that stretch it comes nearest at 2.68 eV, where ε is −1.9 + 12i along a, 1.6 + 9.3i along b and 1.6 + 9.3i along c."]}, "run_times": {"this_property": ["r²SCAN single point with independent-particle optics (8 atoms, 936 k-points, 53 empty bands, k·p interpolation between 468 of the k-points, spin-polarised): 91 s on 16 vCPUs (Intel Xeon)."]}}